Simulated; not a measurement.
{"conductor": "PtAl (B20)", "space_group": "P2_13 (198)", "shape": "a free-standing (100) film with both faces ending in Al and Pt that, as cut, lies 0.92 Å above the next layer, of Al and Pt", "atoms_in_the_bare_cut's_repeat": "Al32Pt32", "nominal_thickness_nm_at_r²SCAN's_lattice": 3.9, "series": ["The (100) films of PtAl (B20) with both faces ending in Al and Pt that, as cut, lies 0.92 Å above the next layer, of Al and Pt"], "about": "The ballistic conductance counts the channels that are open along the current, with the atoms at rest. It's the most that this perfect periodic structure could pass, with ideal contacts, and isn't a resistivity: a real line conducts far less once it's longer than a mean free path, and roughness can scatter its surface's states most.", "method": "Plane-wave PAW DFT in VASP, in r²SCAN, PBEsol, RPBE and PBEsol+SOC, at 450 eV, with the datasets Al and Pt, about 15 Å of vacuum and no dipole correction. The structure is r²SCAN's, and in PBEsol and RPBE it's scaled evenly to that method's own bulk volume, without being relaxed again. PBEsol+SOC adds spin–orbit coupling to PBEsol's converged potential, without further self-consistency. The self-consistent run, which gives the work function, has a Gaussian smearing of 0.06 eV, and k-points that span 60 Å or more. In its fixed potential we took the bands and their slopes at 144 k-points in r²SCAN. Our own script then continued each level linearly across its cell of that mesh, found the chemical potential at 300 K, and averaged the number of open channels over the electrons' energies. The bulk's values are calculated likewise, along the same direction. The nominal thickness is that of a layer that holds the conductor's atoms at the bulk's mean volume for an atom. The excess energy is at 0 K, over as much of the bulk crystal as its atoms make. 1 fΩ m² is 10⁻¹⁵ Ω m², and one quantum is 77.5 µS.", "structure_found_by": "It's a flat cut through the crystal. It keeps r²SCAN's bulk lattice along its plane, in the shortest repeat. PBEsol relaxed all its atoms, both as cut and from a shaken start with no symmetry. The shaken one ended no lower, to within 16 meV, so r²SCAN then relaxed the other. Longer repeats and other packings weren't searched, so it needn't be the lowest form, and a real film might reconstruct or break up. r²SCAN's relaxation has 0.1 eV of smearing, and k-points that span 40 Å or more. With those it also tried a start with parallel moments and one with mixed signs. No moment of 0.1 μB stayed that lowers the cell by 3 meV, so the final runs start with no spin.", "tests": "Our sums gave free electrons' exact conductance within 1% in one, two and three dimensions, but they can miscount at a node or a small gap, usually upwards, unless the mesh there is very fine. Several metals' bulk conductances are within about 1% of those that a second code, our DFT code, gave by another method, and CoSi's and CuAl2's within 3%. A finer mesh moved most tested bulks' by at most about 1%. In seven films, of Cu, Ru, Mo, NiAl, MoP, CoSi and NbAs, a cutoff of 600 eV, 5 Å more vacuum, denser k-points or a finer mesh for the bands moved r²SCAN's conductance by at most 1.1%, its excess energy by 0.4% and its work function by 0.03 eV (0.7%). ", "lab_check": "The conductance hasn't been checked against measurements. The work functions missed our check, on 24 clean faces of ten elements, in films of 1.5 nm or more, against Derry, Kern and Worth's recommended values (as arXiv:1902.07811 quotes them). On average r²SCAN's were 0.28 eV (5.9%) off, PBEsol's 0.20 eV (4.2%) and RPBE's 0.41 eV (8.7%), mostly too low, where our mark was 5%. Their changes between faces were 38 to 43% off, against a mark of 35%, though about 89% had the right sign.", "results": {"r²SCAN": {"ballistic_conductance_along": {"[010]": {"in_quanta_of_2e2_over_h_per_nm_of_width": 8.67, "per_area_of_the_cross_section_per_fOhm_m2": 0.172, "the_bulk's_per_fOhm_m2": 0.202, "over_the_bulk's": 0.851, "quanta_with_the_chemical_potential_shifted_by_eV": {"-0.2": 14.7, "-0.1": 10.6, "+0.1": 8.78, "+0.2": 9.08}, "conductivity_over_the_bulk's_if_all_states_had_one_lifetime": 0.778}, "[001]": {"in_quanta_of_2e2_over_h_per_nm_of_width": 7.99, "per_area_of_the_cross_section_per_fOhm_m2": 0.159, "the_bulk's_per_fOhm_m2": 0.202, "over_the_bulk's": 0.784, "quanta_with_the_chemical_potential_shifted_by_eV": {"-0.2": 14.4, "-0.1": 9.79, "+0.1": 8.02, "+0.2": 8.2}, "conductivity_over_the_bulk's_if_all_states_had_one_lifetime": 0.766}}, "density_of_states_at_the_chemical_potential_per_eV_and_atom_of_the_conductor": 0.124, "the_bulk's_density_of_states": 0.136, "work_function_eV": 4.52, "excess_energy_eV_per_atom": 0.071, "excess_energy_per_nominal_surface_J_m2": 1.53}, "PBEsol": {"lengths_scaled_by": 0.9981, "ballistic_conductance_along": {"[010]": {"in_quanta_of_2e2_over_h_per_nm_of_width": 8.89, "per_area_of_the_cross_section_per_fOhm_m2": 0.177, "the_bulk's_per_fOhm_m2": 0.209, "over_the_bulk's": 0.847, "quanta_with_the_chemical_potential_shifted_by_eV": {"-0.2": 15.3, "-0.1": 11.1, "+0.1": 8.93, "+0.2": 9.61}, "conductivity_over_the_bulk's_if_all_states_had_one_lifetime": 0.774}, "[001]": {"in_quanta_of_2e2_over_h_per_nm_of_width": 8.16, "per_area_of_the_cross_section_per_fOhm_m2": 0.162, "the_bulk's_per_fOhm_m2": 0.209, "over_the_bulk's": 0.777, "quanta_with_the_chemical_potential_shifted_by_eV": {"-0.2": 15.1, "-0.1": 10.3, "+0.1": 8.19, "+0.2": 8.46}, "conductivity_over_the_bulk's_if_all_states_had_one_lifetime": 0.758}}, "density_of_states_at_the_chemical_potential_per_eV_and_atom_of_the_conductor": 0.133, "the_bulk's_density_of_states": 0.149, "work_function_eV": 4.57, "excess_energy_eV_per_atom": 0.076, "excess_energy_per_nominal_surface_J_m2": 1.64}, "RPBE": {"lengths_scaled_by": 1.0133, "ballistic_conductance_along": {"[010]": {"in_quanta_of_2e2_over_h_per_nm_of_width": 9.31, "per_area_of_the_cross_section_per_fOhm_m2": 0.183, "the_bulk's_per_fOhm_m2": 0.232, "over_the_bulk's": 0.787, "quanta_with_the_chemical_potential_shifted_by_eV": {"-0.2": 16.1, "-0.1": 12.3, "+0.1": 9.1, "+0.2": 9.82}, "conductivity_over_the_bulk's_if_all_states_had_one_lifetime": 0.728}, "[001]": {"in_quanta_of_2e2_over_h_per_nm_of_width": 8.95, "per_area_of_the_cross_section_per_fOhm_m2": 0.175, "the_bulk's_per_fOhm_m2": 0.232, "over_the_bulk's": 0.756, "quanta_with_the_chemical_potential_shifted_by_eV": {"-0.2": 16.3, "-0.1": 11.9, "+0.1": 8.62, "+0.2": 8.71}, "conductivity_over_the_bulk's_if_all_states_had_one_lifetime": 0.739}}, "density_of_states_at_the_chemical_potential_per_eV_and_atom_of_the_conductor": 0.153, "the_bulk's_density_of_states": 0.185, "work_function_eV": 4.39, "excess_energy_eV_per_atom": 0.058, "excess_energy_per_nominal_surface_J_m2": 1.22}, "PBEsol+SOC": {"lengths_scaled_by": 0.9981, "ballistic_conductance_along": {"[010]": {"in_quanta_of_2e2_over_h_per_nm_of_width": 8.04, "per_area_of_the_cross_section_per_fOhm_m2": 0.16, "the_bulk's_per_fOhm_m2": 0.198, "over_the_bulk's": 0.81, "quanta_with_the_chemical_potential_shifted_by_eV": {"-0.2": 13.5, "-0.1": 10.5, "+0.1": 8.01, "+0.2": 8.81}, "conductivity_over_the_bulk's_if_all_states_had_one_lifetime": 0.753}, "[001]": {"in_quanta_of_2e2_over_h_per_nm_of_width": 7.67, "per_area_of_the_cross_section_per_fOhm_m2": 0.153, "the_bulk's_per_fOhm_m2": 0.198, "over_the_bulk's": 0.772, "quanta_with_the_chemical_potential_shifted_by_eV": {"-0.2": 13.5, "-0.1": 10.2, "+0.1": 7.47, "+0.2": 7.89}, "conductivity_over_the_bulk's_if_all_states_had_one_lifetime": 0.755}}, "density_of_states_at_the_chemical_potential_per_eV_and_atom_of_the_conductor": 0.14, "the_bulk's_density_of_states": 0.167}}, "agreement_on_the_conductance_per_area": {"[010]": {"range_across_methods_as_percent_of_their_mean": 13, "it_is": "below the bulk's in every method"}, "[001]": {"range_across_methods_as_percent_of_their_mean": 14, "it_is": "below the bulk's in every method"}}, "inside_the_film": {"about": "In r²SCAN. The shares of the conductance along [010] weigh each state by its projections on the atoms' spheres, which favour d orbitals.", "layers": 32, "spacings_of_the_top_layers_in_the_bulk_and_here_A": [[0.923, 0.731], [1.516, 1.617], [0.923, 0.859]], "percent_of_the_conductance_by_layer_from_the_top": [["AlPt", 5.8], ["AlPt", 6.1], ["AlPt", 3.6], ["AlPt", 4.0], ["AlPt", 3.0], ["AlPt", 2.8], ["AlPt", 2.6], ["AlPt", 2.5], ["AlPt", 2.4], ["AlPt", 2.4], ["AlPt", 2.5], ["AlPt", 2.4], ["AlPt", 2.4], ["AlPt", 2.6], ["AlPt", 2.6], ["AlPt", 2.6], ["AlPt", 2.6], ["AlPt", 2.6], ["AlPt", 2.6], ["AlPt", 2.4], ["AlPt", 2.4], ["AlPt", 2.5], ["AlPt", 2.4], ["AlPt", 2.4], ["AlPt", 2.5], ["AlPt", 2.6], ["AlPt", 2.8], ["AlPt", 3.0], ["AlPt", 4.0], ["AlPt", 3.6], ["AlPt", 6.1], ["AlPt", 5.8]], "surface_states": {"about": "States with over three quarters of their weight within 5 Å of the outermost atoms. We haven't tested which of them are topological.", "percent_of_the_conductance": 32, "percent_of_the_atoms_that_lie_there": 31}}, "structure_in_r²SCAN": {"repeat_A": [[4.8774, 0.0, 0.0], [0.0, 4.8774, 0.0]], "currents'_directions": {"[010]": [1.0, 0.0, 0.0], "[001]": [0.0, 1.0, 0.0]}, "atoms_A": [["Pt", 5.657, 5.641, 7.677], ["Al", 6.538, 8.015, 7.655], ["Al", 8.083, 5.667, 8.35], ["Pt", 4.093, 8.11, 8.443], ["Pt", 6.573, 4.117, 10.032], ["Al", 5.613, 6.578, 9.996], ["Al", 4.123, 4.115, 10.878], ["Pt", 8.063, 6.54, 10.867], ["Pt", 5.635, 5.641, 12.413], ["Al", 6.566, 8.069, 12.428], ["Al", 8.079, 5.633, 13.32], ["Pt", 4.123, 8.072, 13.311], ["Pt", 6.56, 4.122, 14.84], ["Al", 5.634, 6.56, 14.853], ["Al", 4.119, 4.118, 15.759], ["Pt", 8.074, 6.56, 15.755], ["Pt", 5.636, 5.632, 17.273], ["Al", 6.558, 8.073, 17.281], ["Al", 8.078, 5.637, 18.195], ["Pt", 4.122, 8.072, 18.193], ["Pt", 6.559, 4.122, 19.704], ["Al", 5.637, 6.558, 19.713], ["Al", 4.117, 4.118, 20.629], ["Pt", 8.073, 6.56, 20.629], ["Pt", 5.635, 5.633, 22.139], ["Al", 6.557, 8.075, 22.144], ["Al", 8.077, 5.636, 23.06], ["Pt", 4.121, 8.072, 23.063], ["Pt", 6.561, 4.122, 24.573], ["Al", 5.639, 6.557, 24.576], ["Al", 4.119, 4.118, 25.492], ["Pt", 8.074, 6.56, 25.495], ["Pt", 5.636, 5.634, 27.005], ["Al", 6.558, 8.075, 27.008], ["Al", 8.078, 5.636, 27.924], ["Pt", 4.122, 8.072, 27.927], ["Pt", 6.56, 4.122, 29.437], ["Al", 5.638, 6.557, 29.44], ["Al", 4.118, 4.118, 30.356], ["Pt", 8.074, 6.56, 30.361], ["Pt", 5.634, 5.634, 31.871], ["Al", 6.555, 8.076, 31.871], ["Al", 8.075, 5.635, 32.787], ["Pt", 4.12, 8.071, 32.796], ["Pt", 6.56, 4.122, 34.307], ["Al", 5.64, 6.557, 34.305], ["Al", 4.12, 4.12, 35.219], ["Pt", 8.074, 6.561, 35.227], ["Pt", 5.635, 5.633, 36.745], ["Al", 6.558, 8.075, 36.741], ["Al", 8.073, 5.634, 37.647], ["Pt", 4.122, 8.072, 37.66], ["Pt", 6.562, 4.122, 39.189], ["Al", 5.64, 6.561, 39.18], ["Al", 4.128, 4.124, 40.072], ["Pt", 8.074, 6.552, 40.087], ["Pt", 5.624, 5.654, 41.633], ["Al", 6.562, 8.079, 41.622], ["Al", 8.052, 5.616, 42.504], ["Pt", 4.134, 8.076, 42.468], ["Pt", 6.531, 4.084, 44.057], ["Al", 5.644, 6.527, 44.15], ["Al", 4.1, 4.179, 44.845], ["Pt", 8.095, 6.553, 44.823]]}, "run_times": ["r²SCAN relaxation of a bulk crystal, in VASP, 2 runs (8 atoms): 48 to 188 s each on 16 vCPUs (AMD EPYC).", "r²SCAN bands of a bulk crystal, in VASP (8 atoms): 1,477 s on 32 vCPUs (AMD EPYC).", "PBEsol relaxation of a bulk crystal, in VASP, 2 runs (8 atoms): 23 to 57 s each on 16 vCPUs (AMD EPYC, Intel Xeon).", "PBEsol bands of a bulk crystal, in VASP (8 atoms): 867 s on 32 vCPUs (Intel Xeon).", "RPBE relaxation of a bulk crystal, in VASP, 2 runs (8 atoms): 16 to 48 s each on 16 vCPUs (Intel Xeon).", "RPBE bands of a bulk crystal, in VASP (8 atoms): 452 s on 32 vCPUs (AMD EPYC).", "PBEsol bands with spin–orbit coupling of a bulk crystal, in VASP (8 atoms): 1,218 s on 32 vCPUs (Intel Xeon).", "PBEsol relaxation of a film, in VASP, 2 runs (64 atoms): 5,545 to 7,025 s each on 32 vCPUs (AMD EPYC).", "r²SCAN relaxation of a film, in VASP (64 atoms): 9,640 s on 32 vCPUs (Intel Xeon).", "r²SCAN single point of a film, in VASP, 2 runs (64 atoms): 13,316 to 23,826 s each on 32 vCPUs (AMD EPYC, Intel Xeon).", "r²SCAN bands of a film, in VASP (64 atoms): 19,741 s on 32 vCPUs (AMD EPYC).", "r²SCAN single point of a bulk crystal, in VASP (8 atoms): 227 s on 16 vCPUs (AMD EPYC).", "PBEsol bands of a film, in VASP (64 atoms): 7,101 s on 32 vCPUs (Intel Xeon).", "PBEsol single point of a bulk crystal, in VASP (8 atoms): 63 s on 16 vCPUs (Intel Xeon).", "RPBE bands of a film, in VASP (64 atoms): 10,626 s on 32 vCPUs (Intel Xeon).", "RPBE single point of a bulk crystal, in VASP (8 atoms): 135 s on 16 vCPUs (Intel Xeon).", "PBEsol bands with spin–orbit coupling of a film, in VASP (64 atoms): 31,332 s on 32 vCPUs (Intel Xeon)."]}